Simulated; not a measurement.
{"formula": "YAgF4", "space_group": "I4_1md", "property": "relaxed structure and formation energy", "method": {"name": "r²SCAN", "program": "dft", "known_error": "On oxides and halides in our tests, it missed measured formation enthalpies by 0.07 eV per atom and volumes by 1% on average. Its competing phases and elements may have used any of our builds. Put on one zero, their energies agreed within 0.13 meV per atom in nine of ten, but about one magnetic run in fifty ended in another state."}, "notes": ["A learned potential took the relaxation's first steps, and DFT finished it. No distortion of lower symmetry was looked for, except any that an order of spins or orbitals brings, so the crystal may be unstable against one.", "The hull is built from a list of measured and predicted phases of these elements, in the same method. Most of those were relaxed by a learned potential and then loosely by DFT, which in a few left the potential's cell as it was.", "In our tests the cohesive energies of 22 transition metals missed by 0.4 eV per atom on average, and a compound carries its elements' errors in proportion.", "A label such as F1 counts that element's sites, in the structure's order.", "The formation energy is relative to fcc Ag, hcp Y (ferromagnetic in r²SCAN, unlike the real metal; the moments lower that metal by about 40 meV per Y atom) and F₂ molecules.", "r²SCAN puts Cu's and Ag's filled d levels too high, so such a compound's gap is typically 1 to 2 eV too narrow, and can close."], "structure": {"cell": {"a": 7.39, "c": 7.483}, "sites": [["Ag", "4a", 0, 0, 0], ["Y", "4a", 0, 0, 0.4875], ["F", "8b", 0, 0.1977, 0.2816], ["F", "8b", 0, 0.2017, 0.709]], "relaxed_in": "r²SCAN", "before_relaxation": {"source": "a calculated one from the Alexandria database", "space_group": "I4_1md", "cell": {"a": 7.502, "c": 7.623}, "sites": [["Ag", "4a", 0, 0, 0], ["Y", "4a", 0, 0, 0.4839], ["F", "8b", 0, 0.1993, 0.2816], ["F", "8b", 0, 0.2027, 0.7025]]}}, "values": {"formation_energy_eV_per_atom": -3.251, "energy_above_hull_meV_per_atom": 135, "cohesive_energy_eV_per_atom": 5.0, "band_gap_eV": 2.78, "gap_is_direct": true, "least_direct_gap_eV": 2.78, "density_g_per_cm3": 4.43, "volume_Å3_per_atom": 17.03, "magnetic_order": "none", "dimensions_of_bonding": 3, "is_polar": true, "nearest_neighbours_Å": {"Y–F": 2.12, "Ag–F": 2.25}, "neighbours": {"Ag": "6 F (2 at 2.25, 2 at 2.56 and 2 at 2.64 Å, the nearest two 168° apart)", "Y": "6 F (2 at 2.12, 2 at 2.21 and 2 at 2.23 Å) [YF₆ octahedron, angles 84 to 95°]", "F1": "1 Y at 2.12 Å and 2 Ag at 2.25 and 2.56 Å", "F2": "2 Y at 2.21 and 2.23 Å (138° apart) and 1 Ag at 2.64 Å"}, "shortest_distances_of_other_pairs_Å": {"Ag–Y": 3.65}, "lowest_mixture_of_other_formulas": [{"formula": "YF3", "space_group": "Pnma", "share_of_atoms": 0.667, "formation_energy_eV_per_atom": -4.486, "structure_is_from": "the Materials Project"}, {"formula": "AgF", "space_group": "P6_3/mmc", "share_of_atoms": 0.333, "formation_energy_eV_per_atom": -1.159, "structure_is_from": "our own calculations"}], "energy_above_that_mixture_meV_per_atom": 126}, "notes_on_the_results": {"notes": ["Through its 6 F, Ag shares edges with 2 Y, and corners with 4 Ag (Ag–F–Ag 119°) and 4 Y. Through its 6 F, Y shares edges with 2 Ag, and corners with 4 Ag and 4 Y (Y–F–Y 138°).", "The crystal lies 135 meV per atom above another structure of this formula, one built by analogy with a form of KGdF₄, in space group Pnma. That structure has a formation energy of −3.386 eV per atom and 13.0 Å³ per atom, and is listed with 24 atoms in its primitive cell. On its own mesh of k-points, that structure's gap is 2.9 eV in r²SCAN.", "The AgF in the mixture lies 20 meV per atom below a measured form, which is in space group Fm-3m (COD 9008598).", "No moments survive from a start with parallel spins.", "The band gap is direct, at Γ. The valence bands are as high at a point near k = (0, 0, 0.25), to within 0.01 eV. Here k is in the reciprocal axes of the conventional cell."]}, "run_times": {"relaxation_and_ground_state": ["The learned potential PET-MAD, first guess at the structure, which DFT may not use (12 atoms): 11 s on 4 vCPUs (AMD EPYC).", "r²SCAN single point, 2 runs (12 atoms): 18 s (45 k-points, spin-polarised) and 29 s (192 k-points) on 4 vCPUs (Intel Xeon).", "r²SCAN relaxation (12 atoms, 45 k-points, 6 steps): 18 s on 4 vCPUs (Intel Xeon).", "r²SCAN single point with band energies, 2 runs (12 atoms, 45 k-points): 13 s (bands at 9 k-points) and 20 s (bands at 36 k-points) on 4 vCPUs (Intel Xeon).", "Together these used 7.3 vCPU-minutes."]}}